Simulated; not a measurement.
{"formula": "FeVSbO6", "space_group": "P4_2nm", "property": "infrared spectrum", "method": {"name": "r²SCAN+U (U = 2.5 eV on Fe and 1 eV on V), from the harmonic vibrations at Γ and the Born charges, with those charges from Berry phases, and with the electronic permittivity in HSE06", "program": "dft", "known_error": "In our tests of r²SCAN on 200 measured infrared and Raman lines of 41 crystals, half of the frequencies were within 1.6% and nine in ten within 7%, soft ones worst, but no intensity was compared with a measurement; none of those tests was on a magnet."}, "notes": ["In our tests HSE06's electronic permittivity was 5% below the measured one in MnO, and 7 to 25% below PBEsol+U's in four oxides.", "By symmetry, the optical modes are 3B1 + 9B2, seen in Raman spectra alone; 8A1 + 14E, seen in both Raman and infrared spectra; and 3A2, seen in neither.", "Only a few kinds of bond are examined in naming a mode's motion, so it may also stretch others.", "The lines are at their harmonic, transverse frequencies. Stability away from Γ wasn't calculated. Intensities are areas, averaged over directions and for a mole of the formula as it's written. A relative one has the largest as 100, and is null where symmetry forbids the line. Brackets give the direction of the field that is absorbed. Only the main shares of the kinetic energy are given.", "The values leave out spin–orbit coupling.", "The remaining notes are on the crystal's structure and ground state.", "In our tests on oxides, the gap in r²SCAN with a U missed measured ones by 0.5 eV on average, and was about as often too wide as too narrow.", "r²SCAN+U can choose the wrong magnetic order, or give one to a crystal that really has none."], "caution": "Some of these results are doubtful; see the notes after them.", "structure": {"cell": {"a": 4.574, "c": 9.153}, "sites": [["Fe", "2a", 0, 0, 0], ["V", "2a", 0, 0, 0.3317], ["Sb", "2a", 0, 0, 0.6643], ["O", "4c", 0.1916, 0.1916, 0.4941], ["O", "4c", 0.1951, 0.1951, 0.1679], ["O", "4c", 0.2044, 0.2044, 0.8276]], "relaxed_in": "r²SCAN+U (U = 2.5 eV on Fe and 1 eV on V)", "starting_structure": "a calculated one from the Materials Project"}, "values": {"infrared_active_lines": 22, "strongest_line_cm-1": 393, "its_intensity_km_per_mol": 3542, "total_intensity_km_per_mol": 12513, "highest_polar_longitudinal_frequency_cm-1": 802, "lines": [{"frequency_cm-1": 119, "symmetry": "E (⊥ c)", "relative_intensity": 3, "raman_active": true, "kinetic_energy": "Sb 70%"}, {"frequency_cm-1": 140, "symmetry": "E (⊥ c)", "relative_intensity": 21, "raman_active": true, "kinetic_energy": "Fe 59%, V 33%"}, {"frequency_cm-1": 142, "symmetry": "B1", "relative_intensity": null, "raman_active": true, "kinetic_energy": "O 100%"}, {"frequency_cm-1": 164, "symmetry": "B2", "relative_intensity": null, "raman_active": true, "kinetic_energy": "Sb 51%, Fe 27%"}, {"frequency_cm-1": 212, "symmetry": "E (⊥ c)", "relative_intensity": 87, "raman_active": true, "kinetic_energy": "O 78%"}, {"frequency_cm-1": 219, "symmetry": "A2", "relative_intensity": null, "raman_active": false, "kinetic_energy": "O 100%"}, {"frequency_cm-1": 250, "symmetry": "E (⊥ c)", "relative_intensity": 0, "raman_active": true, "kinetic_energy": "Fe 56%, Sb 28%"}, {"frequency_cm-1": 259, "symmetry": "A2", "relative_intensity": null, "raman_active": false, "kinetic_energy": "O 100%"}, {"frequency_cm-1": 266, "symmetry": "B2", "relative_intensity": null, "raman_active": true, "kinetic_energy": "Fe 44%, Sb 32%, O 20%"}, {"frequency_cm-1": 293, "symmetry": "E (⊥ c)", "relative_intensity": 9, "raman_active": true, "kinetic_energy": "V 72%"}, {"frequency_cm-1": 295, "symmetry": "A1 (∥ c)", "relative_intensity": 7, "raman_active": true, "kinetic_energy": "Fe 74%, Sb 22%"}, {"frequency_cm-1": 304, "symmetry": "E (⊥ c)", "relative_intensity": 4, "raman_active": true, "kinetic_energy": "O 84%"}, {"frequency_cm-1": 307, "symmetry": "E (⊥ c)", "relative_intensity": 14, "raman_active": true, "kinetic_energy": "O 82%, Sb 16%"}, {"frequency_cm-1": 323, "symmetry": "B2", "relative_intensity": null, "raman_active": true, "kinetic_energy": "V 54%, O 28%, Fe 16%"}, {"frequency_cm-1": 357, "symmetry": "B1", "relative_intensity": null, "raman_active": true, "kinetic_energy": "O 100%"}, {"frequency_cm-1": 357, "symmetry": "E (⊥ c)", "relative_intensity": 6, "raman_active": true, "kinetic_energy": "V 40%, Fe 25%, Sb 20%"}, {"frequency_cm-1": 363, "symmetry": "A1 (∥ c)", "relative_intensity": 5, "raman_active": true, "kinetic_energy": "V 50%, Sb 31%"}, {"frequency_cm-1": 392, "symmetry": "B1", "relative_intensity": null, "raman_active": true, "kinetic_energy": "O 100%"}, {"frequency_cm-1": 393, "symmetry": "A1 (∥ c)", "relative_intensity": 100, "raman_active": true, "kinetic_energy": "O 60%, V 34%", "motion": "stretches V–O"}, {"frequency_cm-1": 426, "symmetry": "A2", "relative_intensity": null, "raman_active": false, "kinetic_energy": "O 100%"}, {"frequency_cm-1": 427, "symmetry": "E (⊥ c)", "relative_intensity": 5, "raman_active": true, "kinetic_energy": "O 99%"}, {"frequency_cm-1": 457, "symmetry": "E (⊥ c)", "relative_intensity": 2, "raman_active": true, "kinetic_energy": "O 98%", "motion": "stretches V–O"}, {"frequency_cm-1": 499, "symmetry": "E (⊥ c)", "relative_intensity": 19, "raman_active": true, "kinetic_energy": "O 96%", "motion": "stretches V–O and Sb–O"}, {"frequency_cm-1": 503, "symmetry": "B2", "relative_intensity": null, "raman_active": true, "kinetic_energy": "O 95%"}, {"frequency_cm-1": 518, "symmetry": "A1 (∥ c)", "relative_intensity": 0, "raman_active": true, "kinetic_energy": "O 99%"}, {"frequency_cm-1": 542, "symmetry": "E (⊥ c)", "relative_intensity": 4, "raman_active": true, "kinetic_energy": "O 97%", "motion": "stretches Sb–O"}, {"frequency_cm-1": 571, "symmetry": "A1 (∥ c)", "relative_intensity": 1, "raman_active": true, "kinetic_energy": "O 99%"}, {"frequency_cm-1": 578, "symmetry": "E (⊥ c)", "relative_intensity": 19, "raman_active": true, "kinetic_energy": "O 91%", "motion": "stretches Sb–O"}, {"frequency_cm-1": 583, "symmetry": "B2", "relative_intensity": null, "raman_active": true, "kinetic_energy": "O 94%", "motion": "stretches V–O"}, {"frequency_cm-1": 612, "symmetry": "A1 (∥ c)", "relative_intensity": 0, "raman_active": true, "kinetic_energy": "O 99%", "motion": "stretches Sb–O"}, {"frequency_cm-1": 629, "symmetry": "B2", "relative_intensity": null, "raman_active": true, "kinetic_energy": "O 92%", "motion": "stretches Sb–O"}, {"frequency_cm-1": 631, "symmetry": "E (⊥ c)", "relative_intensity": 44, "raman_active": true, "kinetic_energy": "O 93%", "motion": "stretches Sb–O"}, {"frequency_cm-1": 657, "symmetry": "B2", "relative_intensity": null, "raman_active": true, "kinetic_energy": "O 77%", "motion": "stretches V–O"}, {"frequency_cm-1": 703, "symmetry": "B2", "relative_intensity": null, "raman_active": true, "kinetic_energy": "O 87%", "motion": "stretches Sb–O"}, {"frequency_cm-1": 723, "symmetry": "A1 (∥ c)", "relative_intensity": 0, "raman_active": true, "kinetic_energy": "O 99%", "motion": "stretches Sb–O"}, {"frequency_cm-1": 744, "symmetry": "A1 (∥ c)", "relative_intensity": 0, "raman_active": true, "kinetic_energy": "O 100%", "motion": "stretches Sb–O and V–O"}, {"frequency_cm-1": 785, "symmetry": "B2", "relative_intensity": null, "raman_active": true, "kinetic_energy": "O 99%", "motion": "stretches Sb–O and V–O"}]}, "ground_state": {"method": "r²SCAN+U", "program": "dft", "energy_above_hull_meV_per_atom": 0, "magnetic_order": "antiferromagnetic"}, "notes_on_the_results": {"notes": ["The second strongest line, at 212 cm⁻¹, is 87% as strong as the strongest, so a small error could make them change places.", "The Born charges, as means over directions and each element's atoms, are 4.20 for Fe, 5.80 for V, 5.56 for Sb and −2.59 for O. A line's dipole needn't follow from the mean Born charges, since their principal values run from 4.09 to 7.38 for V and from −4.79 to −1.32 for O."]}, "run_times": {"this_property": ["r²SCAN+U finite-difference Γ-point phonons with their ground state (36 atoms, 36 k-points, spin-polarised): 9.8 min on 16 vCPUs (Intel Xeon).", "r²SCAN+U single point with Berry-phase polarisation, 22 runs (36 atoms, 5×5×5 k-mesh, spin-polarised): 17 s to 3.5 min each on 16 vCPUs, summing to 35 min.", "HSE06 single point (36 atoms, 16 k-points, spin-polarised): 3.1 min on 16 vCPUs (AMD EPYC).", "HSE06 DFPT permittivity and Born charges with their ground state (36 atoms, 16 k-points, further k-points of its own for the field's response, spin-polarised): 5.2 min on 32 vCPUs (Intel Xeon).", "Together these used 16 vCPU-hours."]}}